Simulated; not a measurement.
{"formula": "FeV2Se4", "space_group": "Cm", "property": "dielectric response", "method": {"name": "r²SCAN+U (U = 2.5 eV on Fe and 1 eV on V) finite displacements for the vibrations and the Born charges, by forces and Berry phases, and HSE06 perturbation theory for the electronic permittivity, at 0 K, in its magnetic order", "program": "dft", "known_error": "In our tests of this method on magnetic insulators in which HSE06 gave a value, most of them with a U, the electronic permittivity was typically 5% from the measured one (12 crystals, whose mean errors reached 10%), and the static one typically 7% (15, many measured at room temperature, whose mean errors reached 21%)."}, "notes": ["Perturbation theory here doesn't take r²SCAN with spin, so the electronic permittivity is HSE06's, on the same structure.", "The indices and the reflectance, at normal incidence, hold well below the gap and above the vibrations, and the polarisability is by Clausius and Mossotti's relation. A single permittivity is a mean over directions, and the single index and the reflectance follow from the mean electronic permittivity. The principal indices are listed lowest first, and the birefringence is their spread.", "Tensors have x along a and y in the plane of a and b.", "The listed frequencies are harmonic, at Γ and transverse, with each degenerate set given once. Stability away from Γ wasn't calculated.", "The static permittivity is for a cell that keeps its shape, so it leaves out any part from a piezoelectric strain.", "The remaining notes are on the crystal's structure and ground state.", "r²SCAN's large moments can open a gap in a chalcogenide or pnictide of Fe, Co or Ni that is really a metal, as FeSe is, though a real gap may also be over twice as wide.", "r²SCAN can choose the wrong magnetic order, or give one to a crystal that really has none."], "caution": "Some of these results are doubtful; see the notes after them.", "values": {"static_permittivity": 19.2, "electronic_permittivity": 12.4, "ionic_permittivity": 6.78, "refractive_index": 3.53, "principal_refractive_indices": [3.313, 3.476, 3.775], "birefringence": 0.463, "reflectance_below_the_gap": 0.312, "electronic_polarisability_Å3_per_formula_unit": 26.5, "static_permittivity_tensor": [[18.6, -0.6, 1.2], [-0.6, 15.1, 3.2], [1.2, 3.2, 23.9]], "electronic_permittivity_tensor": [[12.2, 1.1, 0.8], [1.1, 11.9, 0.8], [0.8, 0.8, 13.2]], "born_charges_e": [{"site": "Fe", "mean": 1.73, "tensor": [[2.3, -0.85, -0.66], [-1.27, 1.53, 0.45], [-0.66, 0.46, 1.36]]}, {"site": "V1", "mean": 3.51, "tensor": [[3.04, -0.37, 0.5], [-0.02, 1.59, 1.43], [0.07, 1.25, 5.9]]}, {"site": "V2", "mean": 1.53, "tensor": [[1.75, -0.17, 0.58], [0.13, 1.48, -0.74], [0.6, -0.67, 1.36]]}, {"site": "Se1", "mean": -1.15, "tensor": [[-0.83, 0.28, -0.52], [0.33, -0.89, -0.93], [-0.17, -1.08, -1.73]]}, {"site": "Se2", "mean": -1.36, "tensor": [[-0.92, 0.96, 0.05], [0.57, -1.27, -0.83], [0.33, -0.47, -1.9]]}, {"site": "Se3", "mean": -2.23, "tensor": [[-2.53, 0.13, -0.01], [0.14, -1.44, 0.2], [0.01, 0.31, -2.7]]}, {"site": "Se4", "mean": -2.03, "tensor": [[-2.8, 0.02, 0.06], [0.12, -1.0, 0.42], [-0.17, 0.2, -2.28]]}], "infrared_active_frequencies_cm-1": [77, 104, 109, 121, 127, 140, 155, 162, 178, 184, 189, 201, 212, 227, 234, 244, 261, 279], "permittivity_that_each_adds": [0.84, 0.24, 0.19, 0.14, 0.03, 0.1, 0.14, 1.55, 0.29, 0.03, 0.29, 0.71, 0.11, 1.37, 0.1, 0.28, 0.37, 0.02], "other_optical_frequencies_cm-1": [], "highest_polar_longitudinal_frequency_cm-1": 284}, "structure": {"cell": {"a": 13.192, "b": 3.611, "c": 6.336, "beta": 116.96}, "sites": [["Fe", "2a", 0, 0, 0], ["V", "2a", 0.2584, 0, 0.3253], ["V", "2a", 0.516, 0, 0.6212], ["Se", "2a", 0.1473, 0, 0.8687], ["Se", "2a", 0.3701, 0, 0.7665], ["Se", "2a", 0.6212, 0, 0.3417], ["Se", "2a", 0.8952, 0, 0.3003]], "relaxed_in": "r²SCAN", "starting_structure": "a calculated one from the Materials Project"}, "ground_state": {"method": "r²SCAN", "program": "dft", "energy_above_hull_meV_per_atom": 25, "magnetic_order": "ferrimagnetic"}, "notes_on_the_results": {"notes": ["In r²SCAN the gap is under 0.3 eV, so the crystal was relaxed again in r²SCAN+U, with a U of 2.5 eV on Fe and 1 eV on V. These results are for that crystal, and the structure that is given is the one from which it began. The new cell is 4.0% larger, with the space group P1, and its gap on the k-mesh is 0.35 eV. Any axes, sites and symmetries in these results are that group's.", "Of the 6.78 that the ions add to the mean permittivity, 1.55 comes from the vibration at 162 cm⁻¹ (kinetic energy 65% Se and 34% V), 1.37 from that at 227 cm⁻¹ (49% Se and 48% V) and 0.84 from that at 77 cm⁻¹ (54% Se and 38% Fe). The polar vibrations' mean frequency, weighted by what each adds and taken over inverse squares, is 142 cm⁻¹.", "The lowest optical vibration's kinetic energy is 54% Se and 38% Fe, and the highest one's 69% V and 23% Se.", "Where the gap without exact exchange is narrow or closed, as it is here, HSE06's electronic permittivity can be far off.", "A comparison in PBEsol, with a U of 3.5 eV on Fe and 2.4 eV on V, on the crystal relaxed again, gave no result. In PBEsol+U the crystal has no gap, so it screens a steady field completely. That relaxation, and any run in PBEsol with phonons or Berry phases, count in this record's times, but not in its values."]}, "run_times": {"this_property": ["r²SCAN+U single point, 17 runs (7 atoms, spin-polarised): from 14 s (45 k-points, light settings) to 35 s (72 k-points) on 4 vCPUs (AMD EPYC), summing to 6.2 min.", "r²SCAN+U single point, 2 runs (7 atoms, spin-polarised): 34 s (300 k-points) and 38 s (360 k-points) on 16 vCPUs (AMD EPYC).", "r²SCAN+U search for the lowest filling of the orbitals, 3 runs (7 atoms, spin-polarised, light settings): from 26 s (24 k-points) to 76 s (30 k-points) on 4 vCPUs (AMD EPYC), summing to 2.9 min.", "r²SCAN+U relaxation, 2 runs (7 atoms, spin-polarised): 18 s (144 k-points, 2 steps) and 66 s (288 k-points, 7 steps) on 16 vCPUs (AMD EPYC).", "r²SCAN+U single point with band energies, 3 runs (7 atoms, 300 k-points, spin-polarised): from 24 s (bands at 76 k-points) to 43 s (bands at 484 k-points) on 16 vCPUs (AMD EPYC), summing to 94 s.", "r²SCAN+U finite-difference Γ-point phonons with their ground state (7 atoms, 300 k-points, spin-polarised): 14 min on 16 vCPUs (AMD EPYC).", "r²SCAN+U single point with Berry-phase polarisation, 43 runs (7 atoms, 360 k-points, spin-polarised): 26 to 50 s each on 16 vCPUs, summing to 28 min.", "HSE06 single point (7 atoms, 60 k-points, spin-polarised): 5.8 min on 16 vCPUs (AMD EPYC).", "HSE06 DFPT permittivity and Born charges with their ground state (7 atoms, 60 k-points, 360-point k-mesh for the field's response in a reduced basis, 768-point k-mesh for the sum of the electric susceptibility, 16-point k-mesh for the exact exchange in that response, spin-polarised): 76 min on 32 vCPUs (AMD EPYC).", "PBEsol+U single point, 12 runs (7 atoms, spin-polarised): from 10 s (45 k-points, light settings) to 27 s (72 k-points) on 4 vCPUs (AMD EPYC), summing to 3.9 min.", "PBEsol+U single point (7 atoms, 672 k-points, spin-polarised): 56 s on 16 vCPUs (AMD EPYC).", "PBEsol+U search for the lowest filling of the orbitals, 2 runs (7 atoms, 24 k-points, spin-polarised, light settings): 15 to 21 s each on 4 vCPUs (AMD EPYC).", "PBEsol+U relaxation, 2 runs (7 atoms, spin-polarised): 27 s (300 k-points, 2 steps) and 30 s (144 k-points, 7 steps) on 16 vCPUs (AMD EPYC).", "PBEsol+U single point with band energies, 4 runs (7 atoms, 672 k-points, spin-polarised): from 38 s (bands at 23 k-points) to 79 s (bands at 844 k-points) on 16 vCPUs, summing to 3.6 min.", "Together these used 57 vCPU-hours."]}}